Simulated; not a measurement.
{"formula": "CaAs2O6", "space_group": "P-31m", "property": "vacancy", "of": {"defect": "Ca vacancy", "charge": 0}, "method": {"name": "r²SCAN supercell, relaxed in a fixed cell", "program": "dft", "known_error": "In 25 pure metals the vacancy's energy was 0.3 eV from the measured one on average and up to 1.1 eV off, and five vacancies other than O's in compounds with a gap were 0.2 to 1.1 eV too low; no alloy or metallic compound was checked, and of magnetic compounds only two oxides, whose O vacancies were 0.3 and 0.9 eV too high."}, "notes": ["It is in a supercell of 108 atoms that repeats every 10.9 Å.", "In the compound the chemical potential of Ca is at most its element's, and wherever it is lower, the vacancy costs less by as much.", "Only the neutral defect was calculated, though in a crystal with a gap a charged one may cost less.", "The remaining notes are on the crystal's structure and ground state.", "The gap in r²SCAN is typically 20 to 30% too narrow, by our tests."], "caution": "Some of these results are doubtful; see the notes after them.", "values": {"formation_energy_with_its_atom_put_in_its_element_eV": 13.0, "the_same_with_no_atom_moved_eV": 13.11, "element_as": "fcc Ca (space group Fm-3m)", "change_of_net_moment_muB": 2.0}, "structure": {"cell": {"a": 4.841, "c": 5.098}, "sites": [["Ca", "1a", 0, 0, 0], ["As", "2d", "1/3", "2/3", 0.5], ["O", "6k", 0.3769, 0, 0.2981]], "relaxed_in": "r²SCAN", "starting_structure": "a calculated one from the Materials Project"}, "ground_state": {"method": "r²SCAN", "program": "dft", "energy_above_hull_meV_per_atom": 0, "magnetic_order": "none"}, "notes_on_the_results": {"notes": ["Relaxing moves the nearest atoms: 6 O by 0.01 Å outwards.", "The crystal's gap in r²SCAN is 4.49 eV, and the vacancy leaves 2.0 empty states about 0.2 eV above the valence band. Its filled levels lie up to about 0.2 eV above the valence band.", "Many real oxides, nitrides and halides trap a hole on one or two anions beside a cation's vacancy, and a functional without exact exchange tends to spread it. So such a vacancy's empty levels may lie much deeper in the gap, and nothing here shows that it is a shallow acceptor.", "A learned potential (PET-OMat) gave DFT its first guess, and found no other low minimum by pushing the atoms around this vacancy. Two further starting structures for DFT had a new bond between two of the vacancy's anions. Those gave no clearly lower form."]}, "run_times": {"this_property": ["The learned potential PET-OMat, relaxations of a supercell with a vacancy (107 atoms, 1 defect position): 75 s on 16 vCPUs (Intel Xeon).", "r²SCAN relaxation in a fixed cell, 7 runs (2×2×2 k-mesh): from 27 s (108 atoms, 4 steps) to 2.6 min (107 atoms, spin-polarised, 6 steps) on 16 vCPUs (Intel Xeon), summing to 12 min.", "r²SCAN single point, 14 runs (107 atoms, spin-polarised): from 29 s to 4.2 min (both of those: 2×2×2 k-mesh) on 16 vCPUs (Intel Xeon), summing to 24 min.", "r²SCAN single point, 2 runs (9 atoms): 5 s (96 k-points) and 6 s (324 k-points) on 4 vCPUs (Intel Xeon).", "Together these used 9.9 vCPU-hours.", "Its runs, timed or not, include those on the perfect crystal, but not any shared ones behind its element's energy."]}}